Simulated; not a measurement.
{"formula": "La2RhTe", "space_group": "R-3m", "property": "electric field gradients and quadrupole couplings", "method": {"name": "r²SCAN+rVV10", "program": "dft", "known_error": "In our tests on 74 crystals, 83 quadrupole couplings of various elements lay typically 10% from the measured ones, and within 25% four times in five, though small ones can be far off."}, "notes": ["The gradients are for atoms at rest. Vzz is the tensor's principal value of largest size. A coupling is the size of eQVzz/h, for the isotope's tabulated quadrupole moment Q (Stone, IAEA, INDC(NDS)-0833, 2021).", "Spin–orbit coupling is left out, which can move the gradients at and beside Te. In our tests it moved some heavy elements' by next to nothing, and Bi's in Bi₂Se₃ by over half."], "caution": "Some of these results are doubtful; see the notes after them.", "values": {"sites": {"La": {"Vzz_1e21_V_per_m2": -2.47, "asymmetry": 0.0, "Vzz_axis": "along c", "isotope": "139La", "quadrupole_coupling_size_MHz": 12.3, "highest_NQR_line_MHz": 2.63}, "Rh": {"Vzz_1e21_V_per_m2": -3.85, "asymmetry": 0.0}, "Te": {"Vzz_1e21_V_per_m2": 6.57, "asymmetry": 0.0}}}, "structure": {"cell": {"a": 4.263, "c": 22.753}, "sites": [["La", "6c", 0, 0, 0.2632], ["Rh", "3a", 0, 0, 0], ["Te", "3b", 0, 0, 0.5]], "relaxed_in": "r²SCAN+rVV10", "starting_structure": "a calculated one from the Alexandria database"}, "ground_state": {"method": "r²SCAN+rVV10", "program": "dft", "energy_above_hull_meV_per_atom": 58, "magnetic_order": "none"}, "notes_on_the_results": {"notes": ["At Rh and Te, a coarser mesh of k-points may change the gradient by up to a quarter, or by 0.04 × 10²¹ V/m² where it is small."]}, "run_times": {"this_property": ["r²SCAN+rVV10 single point with electric field gradients, 2 runs (4 atoms): 13 s (4,000 k-points) and 19 s (8,788 k-points) on 16 vCPUs (AMD EPYC)."]}}